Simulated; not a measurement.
{"formula": "MgCo2IrC", "space_group": "P4/mmm", "property": "orbital make-up of the electronic states", "method": {"name": "r²SCAN, with Löwdin's projections of the states", "program": "our DFT code", "known_error": "In our tests on 61 crystals, our DFT code and VASP agreed within 0.05 eV on a centre and 1 point on a share nine times in ten, but another choice of orbitals often changes a share by 10 to 60% of itself, and typically moves a centre by 0.1 eV, or by 0.3 for an early metal's d and 0.7 for a metal's p."}, "notes": ["Our DFT code projects the states on free atoms' orbitals, made orthogonal by Löwdin's method, and our own script averages over energy, so counts and shares are approximate.", "A shell's centre is the mean energy of the middle 80% of its filled states, over all its element's atoms, and its marks are the means around their 10% and 90% points. Its count includes its share of the bonds, so a formally empty shell has one too.", "Energies are from the Fermi level, and states are counted down to −12 eV, or −17 for C 2p. A shell may have gaps between its marks, so its centre is a mean and needn't be a level. Weight in a distant band can pull a mark far out, and the centre too.", "Densities of states are of both spins, and are converged to about 5%, except beside narrow peaks and in dips. Those at the Fermi level are averaged over about 0.1 eV, so beside a steep edge they take in its tail.", "The rest of the states lies in shells that aren't named, such as most elements' outer s, or in no orbital, as between the atoms. Most metals' empty p shells aren't projected on, so their neighbours' counts and shares take in part of that weight.", "These states are calculated without spin–orbit coupling, which would split Ir 5d.", "The remaining notes are on the crystal's structure and ground state.", "r²SCAN puts the magnetic metals Cr, Fe and Co too low in energy beside many of their compounds, so one that has been made can seem unstable, most of all where that element is among its competing phases.", "r²SCAN can give a metal moments that are too large, or that the real one lacks, and can choose the wrong order."], "structure": {"cell": {"a": 3.854, "c": 3.993}, "sites": [["Mg", "1a", 0, 0, 0], ["Co", "2e", 0, 0.5, 0.5], ["Ir", "1c", 0.5, 0.5, 0], ["C", "1d", 0.5, 0.5, 0.5]], "relaxed_in": "r²SCAN", "starting_structure": "a calculated one from the Alexandria database"}, "values": {"filled_shells": {"Co 3d": {"electrons_per_atom": 7.8, "centre_eV": -2.38, "lower_mark_eV": -4.7, "upper_mark_eV": -0.8}, "Ir 5d": {"electrons_per_atom": 7.9, "centre_eV": -3.46, "lower_mark_eV": -6.5, "upper_mark_eV": -1.2}, "C 2p": {"electrons_per_atom": 3.5, "centre_eV": -6.13, "lower_mark_eV": -8.1, "upper_mark_eV": -2.6}}, "states_at_the_fermi_level_per_eV_per_atom": 0.28, "mean_states_per_eV_per_atom_in_ranges_from_the_fermi_level": {"−1.5 to 0 eV": 0.84, "−0.3 to 0 eV": 0.29, "0 to 0.3 eV": 0.29, "0 to 1.5 eV": 0.54}, "shares_at_the_fermi_level_percent": {"Co 3d": 65, "Ir 5d": 17, "C 2p": 7, "the rest": 11}, "states_at_the_fermi_level_per_eV_per_atom_of_its_element": {"Co 3d": 0.46, "Ir 5d": 0.24, "C 2p": 0.1}}, "ground_state": {"method": "r²SCAN", "program": "our DFT code", "energy_above_hull_meV_per_atom": 107, "magnetic_order": "antiferromagnetic"}, "notes_on_the_results": {"notes": ["Within 1.5 eV of the Fermi level the density of states, per eV and atom and averaged over about 0.1 eV, is highest (1.62) at −1.05 eV. Within 1.5 eV of the Fermi level it is lowest (0.28) at the Fermi level."]}, "run_times": {"this_property": ["Our DFT code, r²SCAN single point with density of states (10 atoms, 405 k-points, 2,601-point k-mesh for the density of states, spin-polarised): 29 s on 16 vCPUs (Intel Xeon)."]}}